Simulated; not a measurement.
{"formula": "Zr3SiO8", "space_group": "I-42m", "property": "Seebeck coefficient against doping and temperature", "of": {"carriers": "holes"}, "method": {"name": "Boltzmann equation at a constant relaxation time, on r²SCAN's bands with spin–orbit coupling", "program": "The DFT code and BoltzTraP2 26.3.1"}, "notes": ["BoltzTraP2 interpolated the bands from 133 k-points that symmetry leaves distinct, and misses further points near the edges by about 1 meV.", "Each mass is that of one parabolic band with as many holes and the same conductivity or Seebeck coefficient.", "The values without an axis are for grains of all orientations side by side.", "While one sign of carrier conducts, the coefficient depends on how the relaxation time changes with energy, and not on its length. The second set of values has scattering in proportion to the density of states, which in doped crystals missed measurements by more, nearly always falling short, and sometimes had the wrong sign.", "Doping only moves the Fermi level in the static crystal's bands, which is crude at 10²¹ per cm³. Phonon drag and polarons are left out, and whether the crystal can be so doped or so heated isn't calculated.", "The remaining notes are on the crystal's structure and ground state.", "The gap in r²SCAN is typically 20 to 30% too narrow, by our tests."], "caution": "Some of these results are doubtful; see the notes after them.", "values": {"net_doping_per_cm3": [1e+18, 1e+19, 1e+20, 1e+21], "seebeck_coefficient_microvolt_per_K": {"300 K": [722, 525, 331, 167], "600 K": [821, 622, 425, 231], "900 K": [854, 656, 458, 260]}, "seebeck_coefficient_with_scattering_by_density_of_states_microvolt_per_K": {"300 K": [619, 422, 231, 84], "600 K": [747, 549, 353, 174], "900 K": [812, 613, 416, 226]}, "seebeck_coefficient_by_axis_microvolt_per_K": {"a": {"300 K": [714, 517, 324, 164], "600 K": [824, 626, 429, 238], "900 K": [862, 664, 465, 268]}, "c": {"300 K": [736, 538, 344, 171], "600 K": [814, 616, 418, 221], "900 K": [840, 642, 444, 244]}}, "conductivity_over_relaxation_time_1e18_per_ohm_m_s": {"300 K": [0.01, 0.1, 1.0, 9.3], "600 K": [0.0082, 0.082, 0.82, 7.8], "900 K": [0.0068, 0.068, 0.68, 6.5]}, "conductivity_over_relaxation_time_by_axis_1e18_per_ohm_m_s": {"a": {"300 K": [0.0095, 0.095, 0.94, 8.3], "600 K": [0.0076, 0.076, 0.76, 7.2], "900 K": [0.0065, 0.065, 0.65, 6.3]}, "c": {"300 K": [0.011, 0.11, 1.1, 11], "600 K": [0.0094, 0.094, 0.94, 9.0], "900 K": [0.0074, 0.074, 0.74, 7.1]}}, "fermi_level_below_the_valence_band_top_eV": {"300 K": [-0.14, -0.08, -0.02, 0.06], "600 K": [-0.36, -0.24, -0.12, 0.01], "900 K": [-0.6, -0.42, -0.24, -0.05]}, "conductivity_mass_in_electron_masses": {"300 K": [2.8, 2.8, 2.8, 3.0], "600 K": [3.4, 3.4, 3.5, 3.6], "900 K": [4.1, 4.1, 4.2, 4.3]}, "seebeck_mass_in_electron_masses": {"300 K": [5.9, 5.9, 6.1, 7.1], "600 K": [6.3, 6.3, 6.3, 6.3], "900 K": [5.4, 5.4, 5.4, 5.3]}, "highest_power_factor_over_relaxation_time_1e10_W_per_m_K2_s": {"300 K": 26, "600 K": 42, "900 K": 44}, "doping_at_that_power_factor_per_cm3": {"300 K": 1e+21, "600 K": 1e+21, "900 K": 1e+21}, "seebeck_coefficient_at_that_power_factor_microvolt_per_K": {"300 K": 167, "600 K": 231, "900 K": 260}, "gap_of_these_bands_eV": 4.53}, "structure": {"cell": {"a": 4.966, "c": 10.455}, "sites": [["Zr", "2a", 0, 0, 0], ["Zr", "4d", 0, 0.5, 0.25], ["Si", "2b", 0, 0, 0.5], ["O", "8i", 0.1893, 0.1893, 0.1613], ["O", "8i", 0.201, 0.201, 0.4161]], "relaxed_in": "r²SCAN", "starting_structure": "a calculated one from the Open Quantum Materials Database"}, "ground_state": {"method": "r²SCAN", "program": "dft", "energy_above_hull_meV_per_atom": 47, "magnetic_order": "none"}, "notes_on_the_results": {"notes": ["The bands have a gap of 4.53 eV, against a gap of 4.53 eV without spin–orbit coupling.", "Within 0.3 eV of their top, the valence bands have maxima at the zone-boundary point k = (0, 0, 1) (one valley, shared by 2 bands). Here k is in the reciprocal axes of the conventional cell. Valleys with a barrier of under 15 meV between them count as one.", "The highest power factor is sought among the dopings of 10¹⁷ to 10²¹ per cm³ that give the coefficient the carriers' own sign, and leave the Fermi level within 0.5 eV of the gap. At 300, 600 and 900 K it is still rising at one of those limits."], "on_the_method": {"known_error": "In our only tests with gaps over 1 eV in r²SCAN, on three oxides and TiCoSb, whose gaps reach 2.2 eV, it fell short of all 14 measured coefficients, typically by a third."}}, "run_times": {"this_property": ["r²SCAN+SOC single point with band energies, 2 runs (12 atoms, 75 k-points): 10 s (bands at 38 k-points) and 24 s (bands at 127 k-points) on 16 vCPUs (AMD EPYC).", "BoltzTraP2, band interpolation and Boltzmann transport (12 atoms, 22 bands, 133 irreducible k-points): 15 s on 4 vCPUs (AMD EPYC).", "BoltzTraP2, band interpolation and search for valleys (12 atoms, 22 bands, 133 irreducible k-points): 4 s on 4 vCPUs (AMD EPYC).", "Together these used 10 vCPU-minutes."]}}